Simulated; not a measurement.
{"formula": "Tl2Cr2GeTe6", "space_group": "C2/m", "property": "orbital make-up of the electronic states", "method": {"name": "r²SCAN+rVV10, with Löwdin's projections of the states", "program": "our DFT code", "known_error": "In our tests on 61 crystals, our DFT code and VASP agreed within 0.05 eV on a centre and 1 point on a share nine times in ten, but another choice of orbitals often changes a share by 10 to 60% of itself, and typically moves a centre by 0.1 eV, or by 0.3 for an early metal's d and 0.7 for a metal's p."}, "notes": ["Our DFT code projects the states on free atoms' orbitals, made orthogonal by Löwdin's method, and our own script averages over energy, so counts and shares are approximate.", "A shell's centre is the mean energy of the middle 80% of its filled states, over all its element's atoms, and its marks are the means around their 10% and 90% points. Its count includes its share of the bonds, so a formally empty shell has one too.", "Energies are from the Fermi level, and states are counted down to −17 eV. A shell may have gaps between its marks, so its centre is a mean and needn't be a level. Weight in a distant band can pull a mark far out, and the centre too.", "Densities of states are of both spins, and are converged to about 5%, except beside narrow peaks and in dips. Those at the Fermi level are averaged over about 0.1 eV, so beside a steep edge they take in its tail.", "The rest of the states lies in shells that aren't named, such as most elements' outer s, or in no orbital, as between the atoms. Most metals' empty p shells aren't projected on, so their neighbours' counts and shares take in part of that weight.", "These states are calculated without spin–orbit coupling, which would split Te 5p and Tl 6p.", "The remaining notes are on the crystal's structure and ground state.", "r²SCAN+rVV10 can give a metal moments that are too large, or that the real one lacks, and can choose the wrong order."], "structure": {"cell": {"a": 7.034, "b": 12.278, "c": 7.858, "beta": 107.35}, "sites": [["Tl", "4g", 0, 0.1599, 0], ["Cr", "4h", 0, 0.3295, 0.5], ["Ge", "2c", 0, 0, 0.5], ["Te", "4i", 0.2871, 0, 0.3057], ["Te", "8j", 0.2384, 0.1711, 0.6992]], "relaxed_in": "r²SCAN+rVV10", "starting_structure": "a calculated one from the Alexandria database"}, "values": {"filled_shells": {"Tl 6s": {"electrons_per_atom": 1.8, "centre_eV": -5.17, "lower_mark_eV": -7.2, "upper_mark_eV": -1.3}, "Tl 6p": {"electrons_per_atom": 1.2, "centre_eV": null, "lower_mark_eV": null, "upper_mark_eV": -0.9}, "Cr 3d": {"electrons_per_atom": 4.9, "centre_eV": -2.07, "lower_mark_eV": -3.9, "upper_mark_eV": -1.0}, "Ge 4s": {"electrons_per_atom": 1.7, "centre_eV": -7.81, "lower_mark_eV": -12.3, "upper_mark_eV": -1.6}, "Ge 4p": {"electrons_per_atom": 2.3, "centre_eV": null, "lower_mark_eV": null, "upper_mark_eV": -1.3}, "Te 5s": {"electrons_per_atom": 1.8, "centre_eV": -11.04, "lower_mark_eV": -12.2, "upper_mark_eV": -7.7}, "Te 5p": {"electrons_per_atom": 4.3, "centre_eV": -2.5, "lower_mark_eV": -5.2, "upper_mark_eV": -0.6}}, "states_at_the_fermi_level_per_eV_per_atom": 0.29, "mean_states_per_eV_per_atom_in_ranges_from_the_fermi_level": {"−1.5 to 0 eV": 0.69, "−0.3 to 0 eV": 0.42, "0 to 0.3 eV": 0.23, "0 to 1.5 eV": 0.31}, "shares_at_the_fermi_level_percent": {"Te 5p": 64, "Cr 3d": 12, "Tl 6s": 8, "Ge 4s": 6, "Tl 6p": 5, "Ge 4p": 1, "Te 5s": 1, "the rest": 3}, "states_at_the_fermi_level_per_eV_per_atom_of_its_element": {"Tl 6s": 0.14, "Tl 6p": 0.073, "Cr 3d": 0.19, "Ge 4s": 0.19, "Ge 4p": 0.045, "Te 5s": 0.006, "Te 5p": 0.35}}, "ground_state": {"method": "r²SCAN+rVV10", "program": "our DFT code", "energy_above_hull_meV_per_atom": 45, "magnetic_order": "antiferromagnetic"}, "notes_on_the_results": {"notes": ["Part of Tl 6p lies far down, among the s bands, which pull its lower mark down to −11.4 eV, and can pull its centre too, which comes out at −4.52 eV, so neither is given as a value.", "Part of Ge 4p lies far down, among the s bands, which pull its lower mark down to −11.2 eV, and can pull its centre too, which comes out at −4.24 eV, so neither is given as a value.", "Within 1.5 eV of the Fermi level the density of states, per eV and atom and averaged over about 0.1 eV, is highest (1.02) at the lower end of that range. Within 1.5 eV of the Fermi level it is lowest (0.033) at +0.90 eV."]}, "run_times": {"this_property": ["Our DFT code, r²SCAN+rVV10 single point with density of states (22 atoms, 108 k-points, 605-point k-mesh for the density of states, spin-polarised): 8.5 min on 16 vCPUs (Intel Xeon)."]}}